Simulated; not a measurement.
{"formula": "GaAl3As4", "space_group": "P-43m", "property": "infrared spectrum", "method": {"name": "r²SCAN, from the harmonic vibrations at Γ and the Born charges", "program": "dft", "known_error": "In our tests of r²SCAN on 200 measured infrared and Raman lines of 41 crystals, half of the frequencies were within 1.6% and nine in ten within 7%, soft ones worst, but no intensity was compared with a measurement."}, "notes": ["By symmetry, the optical modes are A1 + E, seen in Raman spectra alone; 4T2, seen in both Raman and infrared spectra; and 2T1, seen in neither.", "The lines are at their harmonic, transverse frequencies. Stability away from Γ wasn't calculated. Intensities are areas, averaged over directions and for a mole of the formula as it's written. A relative one has the largest as 100, and is null where symmetry forbids the line. Only the main shares of the kinetic energy are given. A line with no motion named may still stretch bonds.", "The remaining notes are on the crystal's structure and ground state.", "The gap in r²SCAN is typically 20 to 30% too narrow, by our tests."], "values": {"infrared_active_lines": 4, "strongest_line_cm-1": 354, "its_intensity_km_per_mol": 1651, "total_intensity_km_per_mol": 2433, "highest_polar_longitudinal_frequency_cm-1": 395, "lines": [{"frequency_cm-1": 93, "symmetry": "T2", "relative_intensity": 0, "raman_active": true, "kinetic_energy": "As 57%, Ga 29%"}, {"frequency_cm-1": 108, "symmetry": "T1", "relative_intensity": null, "raman_active": false, "kinetic_energy": "As 73%, Al 27%"}, {"frequency_cm-1": 214, "symmetry": "A1", "relative_intensity": null, "raman_active": true, "kinetic_energy": "As 100%"}, {"frequency_cm-1": 220, "symmetry": "E", "relative_intensity": null, "raman_active": true, "kinetic_energy": "As 100%"}, {"frequency_cm-1": 243, "symmetry": "T2", "relative_intensity": 18, "raman_active": true, "kinetic_energy": "Ga 53%, As 46%", "motion": "stretches Ga–As"}, {"frequency_cm-1": 331, "symmetry": "T1", "relative_intensity": null, "raman_active": false, "kinetic_energy": "Al 73%, As 27%", "motion": "stretches Al–As"}, {"frequency_cm-1": 354, "symmetry": "T2", "relative_intensity": 100, "raman_active": true, "kinetic_energy": "Al 74%, As 26%", "motion": "stretches Al–As"}, {"frequency_cm-1": 380, "symmetry": "T2", "relative_intensity": 29, "raman_active": true, "kinetic_energy": "Al 94%", "motion": "stretches Al–As"}]}, "structure": {"cell": {"a": 5.677}, "sites": [["Ga", "1a", 0, 0, 0], ["Al", "3c", 0, 0.5, 0.5], ["As", "4e", 0.2504, 0.2504, 0.2504]], "relaxed_in": "r²SCAN", "starting_structure": "an ordered model of a disordered alloy, made by putting other elements into a structure from the Materials Project or the Crystallography Open Database and relaxing it with the learned potential PET-OMat"}, "ground_state": {"method": "r²SCAN", "program": "dft", "energy_above_hull_meV_per_atom": 3, "magnetic_order": "none"}, "notes_on_the_results": {"notes": ["The Born charges, as means over directions and each element's atoms, are 2.28 for Ga, 2.13 for Al and −2.17 for As. A flat surface's strongest phonon polariton, at which the permittivity is −1, lies at 393 cm⁻¹."]}, "run_times": {"this_property": ["r²SCAN DFPT Γ-point phonons, permittivity and Born charges with their ground state (8 atoms, 5×5×5 k-mesh, 5×5×5 k-mesh for the density and further k-points of its own for the field's response): 24 s on 16 vCPUs (AMD EPYC)."]}}